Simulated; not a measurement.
{"formula": "Eu2B5O9Cl", "space_group": "Pnn2", "property": "a calculation that gave no result", "of": {"calculation": "magnetocrystalline anisotropy", "settings": {"functional": "r2SCAN", "self-consistent": true}}, "method": {"name": "magnetocrystalline anisotropy, for the crystal as relaxed in r²SCAN", "program": "dft"}, "notes": ["The remaining notes are on the crystal's structure and ground state.", "r²SCAN can make the volume of a compound of divalent Eu 5% too small.", "r²SCAN puts europium's filled 4f states too high, so the real gap may be much wider than r²SCAN's.", "r²SCAN can choose the wrong magnetic order, or give one to a crystal that really has none."], "structure": {"cell": {"a": 11.285, "b": 11.379, "c": 6.507}, "sites": [["Eu", "4c", 0.0496, 0.2475, 0], ["Eu", "4c", 0.2406, 0.4729, 0.3389], ["B", "4c", 0.001, 0.7464, 0.4689], ["B", "4c", 0.1744, 0.7265, 0.696], ["B", "4c", 0.1999, 0.8134, 0.344], ["B", "4c", 0.2204, 0.2074, 0.5274], ["B", "4c", 0.2328, 0.037, 0.3032], ["O", "4c", 0.0462, 0.7134, 0.6536], ["O", "4c", 0.0715, 0.79, 0.3163], ["O", "4c", 0.1167, 0.2686, 0.4264], ["O", "4c", 0.179, 0.7548, 0.9139], ["O", "4c", 0.2088, 0.0777, 0.495], ["O", "4c", 0.228, 0.2209, 0.7477], ["O", "4c", 0.2297, 0.9236, 0.2415], ["O", "4c", 0.2275, 0.8178, 0.5651], ["O", "4c", 0.2363, 0.6149, 0.649], ["Cl", "2a", 0, 0, 0.8934], ["Cl", "2b", 0, 0.5, 0.1437]], "relaxed_in": "r²SCAN", "starting_structure": "a measured one from the Crystallography Open Database"}, "ground_state": {"method": "r²SCAN", "program": "dft", "energy_above_hull_meV_per_atom": 0, "magnetic_order": "ferromagnetic"}, "notes_on_the_results": {"notes": ["The anisotropy is not settled, since the spins' response to spin–orbit coupling comes out unstable. An unstable response may be the method's fault, or the calculated collinear order may be no minimum."]}, "run_times": {"this_calculation": ["r²SCAN single point with force-theorem magnetic anisotropy, stopped by an error, 3 runs (68 atoms, 12 k-points, spin-polarised): 10 to 13 min each on 16 vCPUs, summing to 34 min."]}}